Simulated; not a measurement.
{"defect": "interstitial H", "place": "5.4 Å into the GaAs from interface 2, the lower cation-terminated (001) face of GaAs under HfO₂", "stack": "HfO₂ on Ga-terminated GaAs(001)", "series": ["interstitial H in a stack of HfO₂ on Ga-terminated GaAs(001), by its depth at interface 2, the lower cation-terminated (001) face of GaAs under HfO₂"], "model": "The clean cell has 215 atoms and is 11.3 × 11.3 Å in the plane. It repeats 15 Å of GaAs and 13 Å of amorphous HfO₂, with no vacuum. The cell is a periodic stack of 15 Å of GaAs(001), at its own r²SCAN lattice in the plane, and 13 Å of amorphous HfO₂, of about 9.5 g/cm³. The channel's two faces have 30 Ga–O and 2 Ga–H bonds. The film has just enough oxygen to close every shell. The learned potentials NEP89 and PET-MAD melted the film and cooled it over about 160 ps, with restraints that kept the faces' chosen bonds, the layers and a small dipole, and kept it from crystallising. It was chosen from several such quenches for a clean gap and a weak field in the channel, in r²SCAN. r²SCAN made and undid 12 defects in it, to let it settle, and relaxed its atoms and its period. A real interface has many local structures, and this is only one model.", "method": "Plane-wave PAW DFT in our DFT code, with waves that fade out about a cutoff of 510 eV and end at 561, the one k-point (¼, ¼, ¼) and 0.01 eV of Gaussian smearing. The meta-GGA r²SCAN and the screened hybrid HSE06 each relaxed all the atoms, at a fixed lattice. The learned potential PET-MAD, which knows no charge, relaxed 78 starts near this site and proposed 32 forms. Rough neutral single points, and then the relaxed states' orbitals, suggested which charges could be stable with the Fermi level between about -0.3 and 1.5 eV on HSE06's scale below. No charge past ±4 was tried, nor past ±2 in a cell that differs from the clean one only by an O atom or an added H. r²SCAN relaxed the likeliest forms, and some that were built by rule, with the charge +1, 0 or −1. In each charge that it held, it also relaxed any new form among the lowest two that another learned potential found from those forms and 32 or more distortions. That search had two rounds, whose starts and forms are counted together, repeats included. The second had more and other distortions, and handed up to twice as many forms to r²SCAN. HSE06 relaxed the lowest of them and further starts, with the charge +1, 0 or −1. Each charge's lowest state was then solved again, in every functional, with a free spin and a search for lower electronic states. A charge counts only if it stays at the defect. Its periodic images are removed by this study's own solution of Komsa and Pasquarello's model, with a Gaussian charge and a fitted dipole between layers of calculated permittivity, lined up at the far atoms. As a check, HSE06 relaxed each state again in a cell of twice the area, without that search. A layer's band edges are calculated apart, in the same functional on a k-mesh, and lined up by the potential at its inner atoms. They are the bulk material's, and lack a thin layer's confinement, though a monolayer's are those of the lone sheet. A crystal's have r²SCAN's shift from spin–orbit coupling, which nothing else has, and a glass's lie in the tails of its bands. No energy has vibrations or temperature.", "known_errors": "Against 10 measured levels of dangling bonds at Si and SiC under SiO₂, HSE06 was 0.58 eV off on average (28% of the gap). That failed our check, as it did no better between like cases than predicting no change. On Si its +1/0 levels were on average 0.31 eV too low (28%), and its 0/−1 levels 0.13 eV too high (12%). On SiC those of a C adatom over a second-layer C, which may not be the measured centre, were 2.01 eV too high (62%). Against 46 measured levels of main-group defects in bulk crystals, placed in the middle of such stacks' channels, HSE06 gave a value for 43, and was 0.13 eV off on average (7% of the gap). That missed our marks, but beat predicting no change between like cases. Against 24 measured levels of transition metals placed likewise, HSE06 was 0.18 eV off on average (13% of the gap). That passed our check. Against 9 measured levels in insulators, which are less surely assigned, HSE06 gave a value for 7, and was 0.54 eV off on average (8% of the insulator's calculated gap), mostly too low. That missed our marks, but beat predicting no change between like cases. Against 36 measured valence offsets at insulators, HSE06 was 0.73 eV off on average (36% of their size), mostly too low. That missed our marks, but beat predicting no change between like cases. HSE06's isotropic hyperfine couplings were a median of 22% from 9 measured ones. That missed our marks, but beat predicting no change between like cases. This stack's HSE06 barrier for holes from GaAs into amorphous HfO₂, as a mean over its interfaces, is 0.19 eV (8%) under the median of 3 laboratories' measurements, which span 0.8 eV. This stack's HSE06 barrier for electrons from the valence edge of GaAs into amorphous HfO₂, as a mean over its interfaces, is 0.06 eV (2%) over one laboratory's measurement. A 4×4 k-mesh moved r²SCAN's formation energies of seven defects by up to 0.03 eV (about 1%) in a stack on Si that is 12 Å wide, and a Si vacancy's by 0.18 eV (about 5%) in one of 11 Å. The search for forms had one round unless the method says two, and it can miss a lower one, above all in a glass. After one round, a harder search put some charge over 0.1 eV lower in r²SCAN in 18 of 70 random defects, by 0.55 eV on average (19% of those formation energies) and up to 1.3. After two, a third round did so in 8 of 50 others, by 0.47 eV on average (23% of those formation energies) and up to 1.0. A state with fewer than two unpaired electrons had our DFT code's light search for lower electronic states, and its standard one lowered none of 180 such states. In 139 defects, VASP's r²SCAN levels on the same structures differed by 0.02 eV on average (0.8% of the first layer's HSE06 gap).", "notes": ["In charge −1 it lies 7.5 Å into the GaAs from interface 2, the lower cation-terminated (001) face of GaAs under HfO₂."], "conventions": "Edges, levels and orbitals count from each functional's own valence edge of GaAs, where that layer comes nearest to the defect. A formation energy has the Fermi level there, and exchanges atoms with H₂ molecules. Atoms keep their numbers in the clean stack. The near atoms' places count from the defect's centre, with z across the layers. Each is at its periodic image nearest that, so a bond may cross the cell's edge. An IAO charge is an atom's charge in our DFT code's intrinsic atomic orbitals. A distortion includes any shift of whole layers against each other, which so small a cell can exaggerate.", "band_edges_eV": {"HSE06": {"GaAs": {"valence": 0.0, "conduction": 1.25}, "amorphous HfO₂": {"valence": -2.22, "conduction": 3.33}}, "HISS": {"GaAs": {"valence": 0.0, "conduction": 1.62}, "amorphous HfO₂": {"valence": -2.61, "conduction": 3.75}}, "TASK": {"GaAs": {"valence": 0.0, "conduction": 1.56}, "amorphous HfO₂": {"valence": -1.82, "conduction": 3.5}}, "r²SCAN": {"GaAs": {"valence": 0.0, "conduction": 0.85}, "amorphous HfO₂": {"valence": -1.67, "conduction": 2.77}}, "G₀W₀ from HSE06, in the bulk crystal, on HSE06's scale, with no like correction to the defect's levels": {"known_error": "G₀W₀'s edges aren't shown to be better than the hybrids'. It has no vertex terms or vibrations, its gap of Si is 1.41 eV, or 26% over the 1.12 measured at room temperature, and a start from r²SCAN made seven crystals' gaps 6 to 15% narrower.", "GaAs": {"valence": -0.58, "conduction": 0.91}}}, "lowest held charges as the Fermi level rises through the gap of GaAs": {"HSE06": ["+1", "−1"], "HISS": ["+1", "−1"], "TASK": ["+1", "−1"], "r²SCAN": ["+1", "−1"]}, "charge_transition_levels": [{"charges": "+1/0", "eV": {"HSE06": 1.19, "HISS": 1.4, "TASK": 1.17, "r²SCAN": 0.9}, "against GaAs": {"in the gap": ["HSE06", "HISS", "TASK"], "over the conduction edge": ["r²SCAN"]}, "in_HSE06": {"both_charges_can_be_the_lowest": false, "mass_weighted_distortion_angstrom_root_u": 3.0, "from the edges of GaAs, eV": {"over_valence": 1.19, "under_conduction": 0.06}, "from the edges of amorphous HfO₂, eV": {"over_valence": 3.41, "under_conduction": 2.14}, "at the fixed atoms of charge +1": {"vertical_level_eV": 1.52, "relaxation_energy_eV": 0.33}, "at the fixed atoms of charge 0": {"vertical_level_eV": 0.75, "relaxation_energy_eV": 0.43}, "eV in a cell of twice the area": 1.25}}, {"charges": "+1/−1", "eV": {"HSE06": 0.82, "HISS": 1.06, "TASK": 0.77, "r²SCAN": 0.61}, "against GaAs": {"in the gap": ["HSE06", "HISS", "TASK", "r²SCAN"]}, "in_HSE06": {"both_charges_can_be_the_lowest": true, "mass_weighted_distortion_angstrom_root_u": 10.3, "note": "The two charges differ in their bonds, so the distortion and any relaxation energy include that rebonding, which may have a barrier.", "from the edges of GaAs, eV": {"over_valence": 0.82, "under_conduction": 0.43}, "from the edges of amorphous HfO₂, eV": {"over_valence": 3.05, "under_conduction": 2.51}, "eV in a cell of twice the area": 0.82}}, {"charges": "0/−1", "eV": {"HSE06": 0.46, "HISS": 0.72, "TASK": 0.38, "r²SCAN": 0.31}, "against GaAs": {"in the gap": ["HSE06", "HISS", "TASK", "r²SCAN"]}, "in_HSE06": {"both_charges_can_be_the_lowest": false, "mass_weighted_distortion_angstrom_root_u": 9.8, "note": "The two charges differ in their bonds, so the distortion and any relaxation energy include that rebonding, which may have a barrier.", "from the edges of GaAs, eV": {"over_valence": 0.46}, "from the edges of amorphous HfO₂, eV": {"over_valence": 2.68, "under_conduction": 2.88}, "at the fixed atoms of charge 0": {"vertical_level_eV": 1.88, "relaxation_energy_eV": 1.42}, "eV in a cell of twice the area": 0.38}}], "charge_states": [{"charge": "+1", "formation_energy_eV": {"HSE06": 0.77, "r²SCAN": 0.94}, "in_HSE06": {"net_spin_moment_mu_B": 0, "atoms": [{"atom": "H216", "bonds_angstrom": {"As28": 1.53, "Ga34": 1.915}, "bond_angles_degrees": [163.0], "iao_charge": -0.05}, {"atom": "As28", "bonds_angstrom": {"H216": 1.53, "Ga39": 2.466, "Ga20": 2.468, "Ga21": 2.49}, "bond_angles_degrees": [98.0, 100.7, 107.0, 114.2, 116.3, 117.2], "iao_charge": 0.1, "iao_charge_in_the_clean_stack": -0.08}, {"atom": "Ga34", "bonds_angstrom": {"H216": 1.915, "As43": 2.403, "As42": 2.408, "As25": 2.419}, "bond_angles_degrees": [89.7, 96.6, 107.0, 116.7, 118.8, 118.9], "iao_charge": 0.21, "iao_charge_in_the_clean_stack": 0.09}], "new_bonds_angstrom": {"As28–H216": 1.53, "Ga34–H216": 1.91}, "broken_bonds_angstrom": {"As28–Ga34": 3.41}, "largest_move_of_a_host_atom_angstrom": {"within 5 Å": 0.57, "beyond": 0.09}, "localised_orbitals": [{"eV": 1.44, "spin": "both", "filling": 0.0, "share_on_the_near_atoms": 0.61, "largest_shares": {"Ga34": 0.18, "As28": 0.14, "H216": 0.13, "Ga33": 0.04}}], "included_correction_for_periodic_images_eV": 0.07, "near_atoms_angstrom": {"H216": [0.05, 0.16, -0.13], "As28": [0.93, -0.86, -0.85], "Ga34": [-1.06, 1.04, 1.17], "Ga20": [-0.78, -2.2, -2.02], "Ga39": [2.17, -2.1, 0.89], "As25": [-2.2, 2.2, -0.61], "Ga21": [2.26, 0.74, -2.22], "As42": [0.72, 2.23, 2.28], "As43": [-2.22, 2.37], "As11": [-1.98, -0.63, -3.43], "As27": [-2.11, -3.49, -0.45], "Ga18": [-0.7, 3.54, -2.03], "As29": [3.51, 2.13, -0.58], "Ga17": [-3.54, 0.76, -2.11], "As10": [0.71, 2.15, -3.54], "As44": [0.7, -3.47, 2.3], "Ga35": [-3.6, -2.04, 0.84]}}, "change of HSE06's formation energy in a cell of twice the area, eV": 0.01, "higher_forms_without_the_electronic_search": {"HSE06": [{"eV_higher": 0.04, "net_spin_moment_mu_B": 0, "new_bonds_angstrom": {"As47–H216": 1.53, "Ga53–H216": 1.89}, "broken_bonds_angstrom": {"As47–Ga53": 3.4}}], "r²SCAN": [{"eV_higher": 0.04, "net_spin_moment_mu_B": 0, "new_bonds_angstrom": {"As47–H216": 1.53, "Ga53–H216": 1.86, "Hf189–O204": 2.56}, "broken_bonds_angstrom": {"As47–Ga53": 3.39}}, {"eV_higher": 0.56, "net_spin_moment_mu_B": 0, "new_bonds_angstrom": {"As42–H216": 1.52}, "broken_bonds_angstrom": {"As42–Ga50": 2.98}}]}}, {"charge": "0", "formation_energy_eV": {"HSE06": 1.96, "HISS": 1.99, "r²SCAN": 1.84}, "in_HSE06": {"net_spin_moment_mu_B": 1, "atoms": [{"atom": "H216", "bonds_angstrom": {"Ga34": 1.675, "As28": 1.716}, "bond_angles_degrees": [175.1], "iao_charge": -0.07}, {"atom": "As28", "bonds_angstrom": {"H216": 1.716, "Ga39": 2.414, "Ga20": 2.424, "Ga21": 2.442}, "bond_angles_degrees": [95.3, 98.6, 101.0, 116.1, 118.5, 119.2], "iao_charge": -0.02, "iao_charge_in_the_clean_stack": -0.08}, {"atom": "Ga34", "bonds_angstrom": {"H216": 1.675, "As25": 2.429, "As43": 2.432, "As42": 2.435}, "bond_angles_degrees": [100.2, 104.0, 107.0, 113.6, 114.3, 115.7], "iao_charge": 0.06, "iao_charge_in_the_clean_stack": 0.09}], "new_bonds_angstrom": {"As28–H216": 1.72, "Ga34–H216": 1.68}, "broken_bonds_angstrom": {"As28–Ga34": 3.39}, "largest_move_of_a_host_atom_angstrom": {"within 5 Å": 0.57, "beyond": 0.11}, "hirshfeld_spins": {"As28": 0.34, "Ga34": 0.19}, "hyperfine_couplings_MHz": [{"atom": "Ga34", "isotope": "Ga-69", "isotropic": 1081.6, "principal_values": [1016.9, 1017.3, 1210.7]}, {"atom": "As28", "isotope": "As-75", "isotropic": 313.9, "principal_values": [183.9, 184.2, 573.5]}, {"atom": "As25", "isotope": "As-75", "isotropic": 72.3, "principal_values": [63.6, 67.0, 86.4]}, {"atom": "As43", "isotope": "As-75", "isotropic": 42.1, "principal_values": [33.0, 35.4, 57.8]}], "localised_orbitals": [{"eV": 0.86, "spin": "up", "filling": 1.0, "share_on_the_near_atoms": 0.71, "largest_shares": {"As28": 0.27, "H216": 0.15, "Ga34": 0.12}}], "included_correction_for_periodic_images_eV": 0.0, "near_atoms_angstrom": {"H216": [0.0, 0.0, 0.0], "Ga34": [-0.94, 0.92, 1.03], "As28": [1.05, -0.98, -0.94], "Ga20": [-2.22, -2.03], "Ga39": [2.19, -2.12, 0.86], "As25": [-2.21, 2.22, -0.58], "Ga21": [2.26, 0.71, -2.21], "As42": [0.67, 2.24, 2.29], "As43": [-2.24, -0.63, 2.39], "As11": [-1.96, -0.64, -3.42], "As27": [-2.1, -3.47, -0.45], "Ga18": [-0.72, 3.53, -2.01], "As29": [3.5, 2.13, -0.58], "Ga17": [-3.52, 0.78, -2.08], "As10": [0.71, 2.15, -3.52], "Ga35": [-3.58, -2.02, 0.87], "As44": [0.7, -3.45, 2.3]}}, "change of HSE06's formation energy in a cell of twice the area, eV": 0.07, "higher_forms_without_the_electronic_search": {"r²SCAN": [{"eV_higher": 0.06, "net_spin_moment_mu_B": 1, "new_bonds_angstrom": {"As29–H216": 1.71, "Ga37–H216": 1.67}, "broken_bonds_angstrom": {"As29–Ga37": 3.37}}, {"eV_higher": 0.17, "net_spin_moment_mu_B": 1, "new_bonds_angstrom": {"As29–H216": 1.7, "Ga38–H216": 1.66}, "broken_bonds_angstrom": {"As29–Ga38": 3.36}}, {"eV_higher": 0.21, "net_spin_moment_mu_B": 1, "new_bonds_angstrom": {"Ga34–H216": 1.66, "As42–H216": 1.74}, "broken_bonds_angstrom": {"Ga34–As42": 3.39}}, {"eV_higher": 0.25, "net_spin_moment_mu_B": 1, "new_bonds_angstrom": {"As47–H216": 1.63}}, {"eV_higher": 0.28, "net_spin_moment_mu_B": 1, "new_bonds_angstrom": {"Ga34–H216": 1.8}}]}}, {"charge": "−1", "formation_energy_eV": {"HSE06": 2.41, "HISS": 2.71, "r²SCAN": 2.16}, "in_HSE06": {"net_spin_moment_mu_B": 0, "atoms": [{"atom": "H216", "bonds_angstrom": {"Ga34": 1.662}, "iao_charge": -0.19}, {"atom": "As25", "bonds_angstrom": {"Ga18": 2.425, "Ga17": 2.431, "Ga33": 2.444}, "bond_angles_degrees": [101.1, 105.0, 106.0], "iao_charge": -0.16, "iao_charge_in_the_clean_stack": -0.08}, {"atom": "Ga34", "bonds_angstrom": {"H216": 1.662, "As42": 2.431, "As43": 2.444, "As28": 2.449}, "bond_angles_degrees": [87.5, 87.9, 88.8, 118.3, 118.9, 122.4], "iao_charge": 0.08, "iao_charge_in_the_clean_stack": 0.09}], "new_bonds_angstrom": {"Ga34–H216": 1.66}, "broken_bonds_angstrom": {"As25–Ga34": 2.96}, "largest_move_of_a_host_atom_angstrom": {"within 5 Å": 0.72, "beyond": 0.11}, "included_correction_for_periodic_images_eV": 0.07, "near_atoms_angstrom": {"As28": [0.76, -0.69, -0.71], "Ga34": [-0.31, 0.33, 1.24], "H216": [0.65, -0.64, 2.18], "As25": [-2.03, 2.02, -0.48], "Ga20": [-0.75, -2.12, -1.97], "Ga39": [2.1, -2.03, 0.83], "Ga21": [2.17, -2.15], "As42": [2.28, 2.26], "As43": [-2.25, -0.67, 2.34], "As11": [-1.99, -0.62, -3.43], "Ga18": [3.47, -1.97], "As27": [-2.1, -3.48, -0.46], "Ga17": [-3.47, 0.85, -2.05], "As29": [3.51, 2.13], "As10": [2.17, -3.53], "Ga35": [-3.6, -2.03, 0.84], "As44": [0.71, -3.48, 2.28], "Ga33": [-3.49, 3.52]}}, "change of HSE06's formation energy in a cell of twice the area, eV": -0.01, "higher_forms_without_the_electronic_search": {"r²SCAN": [{"eV_higher": 0.03, "net_spin_moment_mu_B": 0, "new_bonds_angstrom": {"Ga37–H216": 1.65}, "broken_bonds_angstrom": {"As26–Ga37": 2.98}}, {"eV_higher": 0.07, "net_spin_moment_mu_B": 0, "new_bonds_angstrom": {"Ga39–H216": 1.66}, "broken_bonds_angstrom": {"As31–Ga39": 2.89}}, {"eV_higher": 0.87, "net_spin_moment_mu_B": 0, "new_bonds_angstrom": {"As42–H216": 1.7}}, {"eV_higher": 0.91, "net_spin_moment_mu_B": 0, "new_bonds_angstrom": {"As47–H216": 1.74}}]}}], "agreement_of_the_functionals": {"formation_energies_of_one_sign": "3 of 3"}, "run_times": ["r²SCAN relaxation in our DFT code (215 atoms): 188 s on 16 vCPUs (AMD EPYC).", "search of the defect's forms with the learned potential PET-MAD, 2 runs (216 atoms): 272 to 386 s each on 16 vCPUs (AMD EPYC, Intel Xeon).", "r²SCAN single point with a search for lower states in our DFT code (215 atoms): 187 s on 32 vCPUs (AMD EPYC).", "r²SCAN rough single points on the proposed forms in our DFT code, 8 runs (216 atoms): 213 to 312 s each on 16 vCPUs (AMD EPYC 9755, Intel Xeon 6975P-C).", "r²SCAN relaxation in our DFT code, 31 runs (216 atoms): 12 to 33 s each on one H100.", "relaxations with a learned potential, and not DFT, 6 runs (216 atoms): 5 to 13 s each on one shared H100.", "r²SCAN single point with a search for lower states in our DFT code, 3 runs (216 atoms): 18 to 19 s each on one H100.", "HSE06 relaxation in our DFT code (215 atoms): 30 s on one H200.", "HSE06 single point with a search for lower states in our DFT code (215 atoms): 75 s on one H200.", "HSE06 relaxation in our DFT code, 8 runs (216 to 431 atoms): 21 to 124 s each on one H100.", "HSE06 single point with a search for lower states in our DFT code, 6 runs (216 atoms): 58 to 82 s each on one H100.", "HISS single point with a search for lower states in our DFT code, 3 runs (216 atoms): 75 to 86 s each on one H100.", "HISS single point with a search for lower states in our DFT code (215 atoms): 84 s on one H200.", "TASK single point with a search for lower states in our DFT code, 3 runs (216 atoms): 19 to 22 s each on one H100.", "TASK single point with a search for lower states in our DFT code (215 atoms): 180 s on 32 vCPUs (AMD EPYC)."]}